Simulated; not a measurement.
{"formula": "GeO2", "space_group": "P4_12_12", "property": "Seebeck coefficient against doping and temperature", "of": {"carriers": "holes"}, "method": {"name": "Boltzmann equation at a constant relaxation time, on HSE06's bands with spin–orbit coupling, as our own script fitted them to its levels and r²SCAN's", "program": "The DFT code and BoltzTraP2 26.3.1", "known_error": "In our only tests with gaps over 1 eV in r²SCAN, on three oxides and TiCoSb, whose gaps reach 2.2 eV, it fell short of all 14 measured coefficients, typically by a third."}, "notes": ["BoltzTraP2 interpolated the bands from 64 k-points that symmetry leaves distinct, and misses further points near the edges by about 2 meV.", "Each mass is that of one parabolic band with as many holes and the same conductivity or Seebeck coefficient.", "The values without an axis are for grains of all orientations side by side.", "While one sign of carrier conducts, the coefficient depends on how the relaxation time changes with energy, and not on its length. The second set of values has scattering in proportion to the density of states, which in doped crystals missed measurements by more, nearly always falling short, and sometimes had the wrong sign.", "Doping only moves the Fermi level in the static crystal's bands, which is crude at 10²¹ per cm³. Phonon drag and polarons are left out, and whether the crystal can be so doped or so heated isn't calculated.", "The remaining notes are on the crystal's structure and ground state.", "The gap in r²SCAN is typically 20 to 30% too narrow, by our tests."], "caution": "Some of these results are doubtful; see the notes after them.", "structure": {"cell": {"a": 4.98, "c": 7.11}, "sites": [["Ge", "4a", 0.1742, 0.1742, 0], ["O", "8b", 0.1671, 0.7742, 0.4573]], "relaxed_in": "r²SCAN", "starting_structure": "a calculated one from the Materials Project"}, "values": {"net_doping_per_cm3": [1e+18, 1e+19, 1e+20, 1e+21], "seebeck_coefficient_microvolt_per_K": {"300 K": [635, 438, 248, 117], "600 K": [785, 587, 391, 215], "900 K": [855, 657, 459, 268]}, "seebeck_coefficient_with_scattering_by_density_of_states_microvolt_per_K": {"300 K": [559, 362, 172, 16], "600 K": [679, 481, 285, 105], "900 K": [757, 559, 361, 173]}, "seebeck_coefficient_by_axis_microvolt_per_K": {"a": {"300 K": [625, 428, 236, 95], "600 K": [766, 568, 372, 198], "900 K": [850, 652, 454, 266]}, "c": {"300 K": [654, 457, 269, 149], "600 K": [811, 612, 416, 235], "900 K": [861, 663, 465, 270]}}, "conductivity_over_relaxation_time_1e18_per_ohm_m_s": {"300 K": [0.008, 0.08, 0.76, 5.4], "600 K": [0.0044, 0.044, 0.43, 3.7], "900 K": [0.003, 0.03, 0.3, 2.8]}, "conductivity_over_relaxation_time_by_axis_1e18_per_ohm_m_s": {"a": {"300 K": [0.0079, 0.079, 0.75, 4.8], "600 K": [0.0038, 0.038, 0.37, 3.0], "900 K": [0.0025, 0.025, 0.24, 2.2]}, "c": {"300 K": [0.0082, 0.082, 0.8, 6.7], "600 K": [0.0057, 0.056, 0.56, 5.1], "900 K": [0.0042, 0.042, 0.42, 4.0]}}, "fermi_level_below_the_valence_band_top_eV": {"300 K": [-0.13, -0.07, 0.0, 0.09], "600 K": [-0.34, -0.22, -0.1, 0.03], "900 K": [-0.58, -0.41, -0.23, -0.04]}, "conductivity_mass_in_electron_masses": {"300 K": [3.5, 3.5, 3.7, 5.2], "600 K": [6.4, 6.4, 6.5, 7.6], "900 K": [9.3, 9.3, 9.4, 10]}, "seebeck_mass_in_electron_masses": {"300 K": [3.0, 3.0, 3.1, 4.4], "600 K": [4.8, 4.8, 4.9, 5.5], "900 K": [5.5, 5.5, 5.5, 5.7]}, "highest_power_factor_over_relaxation_time_1e10_W_per_m_K2_s": {"300 K": 7.4, "600 K": 17, "900 K": 20}, "doping_at_that_power_factor_per_cm3": {"300 K": 1e+21, "600 K": 1e+21, "900 K": 1e+21}, "seebeck_coefficient_at_that_power_factor_microvolt_per_K": {"300 K": 117, "600 K": 215, "900 K": 268}, "gap_of_these_bands_eV": 5.45}, "ground_state": {"method": "r²SCAN", "program": "dft", "energy_above_hull_meV_per_atom": 72, "magnetic_order": "none"}, "notes_on_the_results": {"notes": ["The bands are r²SCAN's, corrected by a fit to HSE06's own levels at 40 k-points. Near the edges the fit misses a point that is left out of it by about 4 meV, on average.", "The bands have a gap of 5.45 eV, against a gap of 4.20 eV in r²SCAN with spin–orbit coupling.", "Within 0.3 eV of their top, the valence bands have maxima at Γ (one valley), at a point near k = (0.5, 0.29, 0.5) (4 valleys, 0.16 eV lower), at A (one valley, 0.22 eV lower) and at A (one valley, 0.23 eV lower). Here k is in the reciprocal axes of the conventional cell. Valleys with a barrier of under 15 meV between them count as one.", "The highest power factor is sought among the dopings of 10¹⁷ to 10²¹ per cm³ that give the coefficient the carriers' own sign, and leave the Fermi level within 0.5 eV of the gap. At 300, 600 and 900 K it is still rising at one of those limits.", "The remaining notes are on the crystal's structure and ground state.", "The crystal lies 72 meV per atom above another structure of this formula, one from the Materials Project in space group P4_2/mnm."]}, "run_times": {"this_property": ["r²SCAN+SOC single point with band energies, 4 runs (12 atoms, 64 k-points): from 11 s (bands at 16 k-points) to 16 s (bands at 41 k-points) on 16 vCPUs (AMD EPYC), summing to 53 s.", "Gaussian-process model of a hybrid's correction to the bands, 3 runs: 1 to 2 s each on 4 vCPUs, summing to 4 s.", "HSE06+SOC single point with band energies, 2 runs (12 atoms, 32 k-points, light settings): 95 s (bands at 12 k-points) and 2.5 min (bands at 18 k-points) on 16 vCPUs (AMD EPYC).", "BoltzTraP2, band interpolation and Boltzmann transport (12 atoms, 26 bands, 64 irreducible k-points): 10 s on 4 vCPUs (Intel Xeon).", "BoltzTraP2, band interpolation and search for valleys (12 atoms, 26 bands, 64 irreducible k-points): 3 s on 4 vCPUs (Intel Xeon).", "Together these used 80 vCPU-minutes."]}}